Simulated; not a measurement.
{"subject": "ZnO with As on 1.39% of the Zn sites (5.9×10²⁰ cm⁻³)", "series": ["Dopants on 1.39% of the Zn sites of ZnO (5.9×10²⁰ cm⁻³)", "As on Zn in ZnO"], "host": {"name": "ZnO", "space_group": "P6_3mc", "conventional_vectors_ang": {"a": [3.235, 0.0, 0.0], "b": [-1.618, 2.802, 0.0], "c": [0.0, 0.0, 5.212]}, "about": "Its lattice was relaxed beforehand in our DFT code, with r²SCAN.", "conduction_edge_at": "Γ", "valence_edge_at": "Γ"}, "cell": {"about": "One neutral dopant in a periodic cell with the undoped lattice, so the dopants form an ordered array, all of them substitutional, with no pairs, clusters or compensating defects. It doesn't show whether so much can be dissolved, or how much of it would be active in a real sample. In particular, one neutral dopant can't form a negative DX centre by taking another's electron.", "formula": "Zn71O72As", "nearest_dopants_apart_ang": 11.2, "vectors_ang": [[-9.706, -5.604, 0.0], [-9.706, 5.604, 0.0], [0.0, 0.0, -15.635]]}, "structure": {"method": "r²SCAN in VASP 6.6.1 (our patched build), on a k-mesh of 3×3×3, through Γ, with our own optimiser. PBEsol first relaxed 6 starts with no symmetry in a cell of 72 atoms: the dopant on its site, with its neighbours moved out or in, with a bond broken in either of two ways, and shaken. r²SCAN then relaxed the lowest few there, each with the symmetry that it nearly had, and the best once more with no symmetry and a bond stretched. That search was repeated in a cell of 32 atoms, where free electrons cost more, and its best form, if new, was tried too. The lowest, and up to five others that might be lower at this concentration, were then relaxed in this cell. A form with less symmetry is taken only if it's lower by about 0.03 eV. In r²SCAN, a dopant whose valence differs from the replaced atom's began with a moment, and unless one is given lost it, or was lower without it. A hybrid's own relaxation, which wasn't run, might trap a carrier that this leaves free.", "known_error": "The search can miss a lower form for a dopant with two or more spare electrons. ", "site": "Zn site, beside 4 O", "point_group": "m", "keeps_the_site's_symmetry": false, "dopant's_move_ang": 0.08, "bonds_ang": ["O 1.843", "O 1.843", "O 1.852", "O 2.625"], "the_replaced_atom's_bonds_ang": ["O 1.971", "O 1.971", "O 1.971", "O 1.978"], "atoms_near_the_dopant_ang": ["As 0.000 0.000 0.000", "O 0.173 1.762 -0.511", "O 1.613 -0.731 -0.511", "O 0.197 0.114 1.838", "O -2.142 -1.237 -0.878", "Zn -1.562 -0.902 2.595", "O 0.008 0.005 -3.181", "Zn 1.641 -2.778 0.015", "Zn -1.585 2.810 0.015", "Zn 0.061 1.884 -2.649", "Zn 1.662 -0.889 -2.649", "Zn -3.291 0.001 -0.024", "Zn -1.645 -2.851 -0.024", "Zn -1.661 -0.959 -2.698", "Zn 0.122 2.004 2.647", "Zn 1.797 -0.896 2.647", "Zn 1.792 2.897 0.042", "Zn 3.405 0.104 0.042", "O -3.133 0.059 1.954", "O -1.516 -2.743 1.954", "O 0.040 -3.684 -0.630", "O -3.171 1.877 -0.630", "O 1.694 -2.727 1.973", "O -1.514 2.831 1.973", "O 3.319 1.917 -0.632", "O 1.739 2.873 1.997", "O 3.358 0.069 1.997"], "other_forms": [{"energy_over_it_eV": 0.22, "site": "Zn site, beside 4 O", "point_group": "3m", "keeps_the_site's_symmetry": true, "dopant's_move_ang": 0.17, "bonds_ang": ["O 1.867", "O 2.041", "O 2.041", "O 2.041"]}], "notes": ["Another site or form lies close, and the other methods might prefer it."]}, "lattice_strain": {"method": "r²SCAN in VASP 6.6.1 (our patched build): the doped cell's stress, less the undoped cell's and corrected for the plane waves' cutoff and the forces left on its atoms, over the host's stiffness. This is the strain that would free the cell, to first order, averaged over the dopant's orientations. It includes the free carriers' own effect. The bands below are at the undoped lattice, and the gap's further change is the undoped host's under this strain, in r²SCAN.", "known_error": "Against measured lattices, for 17 dopants in Si, Ge, diamond, GaAs, GaSb and two oxides, the median error in the strain over the dopants' density was 0.25 Å³, or 9%, with every sign right, which passed our check. In those oxides, Nb's in SrTiO₃ was 1% too large, and Sn's in In₂O₃ 37% too small. It has no layered host.", "mean_linear_strain_percent": 0.163, "by_axis_percent": {"across c": 0.191, "along c": 0.108}, "linear_strain_over_the_dopants'_density_ang3": 2.78, "gap's_further_change_eV": -0.006}, "bands": {"method": "Each method is a self-consistent run in VASP 6.6.1 (our patched build) on the structure above, with a Gaussian smearing of 0.08 eV and no spin–orbit coupling. Our own script unfolds its orbitals by projecting them on the host's Bloch states. A doped cell's band edge is where most of the weight of the host's edge state has gone, so the dopant's own states may lie in the gap beyond it. Where the dopant splits degenerate states, an edge or valley is the mean of those that fold onto one k-point of the cell. Changes are from the same cell with no dopant, and an edge's own shift is against the mean potential at the cores of the host's atoms beyond the dopant's neighbours. A share on an atom is that of the weight within all the atoms' spheres. Carriers count as free where over half of their orbital (or 35%, if that gives a whole number of them) lies on the host's few states nearest the edge, or nearly all on its nearest dozen, and the edge itself holds some. Two filled orbitals that share one such state evenly count as one. The plane waves reach 430 eV, with the PAW files As_GW, O_GW and Zn_GW. The undoped host's Fermi surface for that many carriers comes from fine k-meshes of its primitive cell, in the same method, at 0 K, and gives the rigid bands' values. The unfolded band's shift and slope at one pair of k-points then give the values with the dopant, and those with the same carriers in a uniform background in its place. Those points lie away from the array's Bragg planes, on HSE06's surface for the nearest of 0.5, 1, 2 or 3 carriers in the cell. An ordered array also slows an orbital just by mixing in the host's states that it folds nearby, as a random alloy wouldn't. So the slope is divided by that which the same mixture of up to 14 of the nearest would have in the rigid bands. The Fermi level and the edges keep the array's repulsion between those states, except among nearly level ones, whose mean is taken. The optical mass is ne²/ε₀ωp², with ωp unscreened, so a measured plasma edge lies lower by about √ε∞. It has no enhancement by phonons. None of these functionals has the carriers' dynamical screening, which narrows a real doped crystal's gap, and only the hybrid has part of their exchange. The absorption edge is the lowest vertical transition that the carriers don't block, whether or not it's allowed, with no excitons or band tails. The band that holds no carriers is taken to shift as its edge does. The array folds host states near the conduction edge onto each other, and the dopant's self-consistent potential mixes them. The scattering potential is the root-mean-square matrix element between those that first become nearly level, about 0.54 eV from the edge and 0.40 Å⁻¹ apart, times the cell's volume. Where a second band is nearly level at the same wavevector, the mean includes the element with it too, which may be zero by symmetry. In the Born approximation the rate of scattering between them goes as its square. It isn't a mobility, and says nothing of scattering between other states. It's left out where the dopant mixes them strongly with further levels. Levels are from the doped cell's valence edge, and their ranges are over the k-points that were run. The dopant's own are the states with over a quarter of their weight on it, within the energies that were looked at.", "known_error": "The masses missed our check against measured plasma energies: for 10 pairs of host and dopant, HSE06's median error was 32%, and the meta-GGAs' 19 to 34%. In HSE06, Mo in In₂O₃ got no mass, and counts as a miss. P in Ge was within 1%, Sn in In₂O₃ about 10% too light, C in GaAs 45% too heavy, and Nb in SrTiO₃ 65% too light. Two labs' masses for Al in ZnO themselves differ by a factor of 1.8. The rise of the absorption edge, or of the Fermi level over the valence edge, missed our check: for 10 donors in oxides and GaN, HSE06's was always above the measured one, by a median of 0.24 eV, or 82%, and the meta-GGAs' by 0.23 to 0.29 eV. It had the right order in 39 of the 41 pairs of one lab's samples that differ by over 0.05 eV. The gap's narrowing by carriers missed our check: for Si in β-Ga₂O₃ and Zn in GaAs, HSE06 gave only about 12% of that inferred from measurements, and the meta-GGAs about 5%. Which of a dopant's carriers are bound, and its own levels, weren't checked against measurements, and one dopant in a cell can't be a mixture of charge states. Mo on 6.25% of In₂O₃'s In sites has no free electrons here in HSE06, though measured Mo-doped films have 2 to 5×10²⁰ cm⁻³. In our tests on F in ZnO and Al in Si, a cutoff of 620 eV with finer grids moved the meta-GGAs' change of gap, Fermi level and mass by at most 1%. For Al in 54 atoms of Si, a finer k-mesh moved HSE06's by 3%, 1% and under 1%. The array's shape matters. For 147 dopants in two shapes of cell, scaled to one concentration, r²SCAN's change of gap differed by a median of 0.012 eV (28% of it), and for one in ten by over 0.04 eV, or more than its own size. Between two shapes of cell, for 120 donors and acceptors in r²SCAN, the dopant's effect on the Fermi level differed by a median of 0.006 eV (2% of its depth), and for one in ten by over 0.04 eV (9%). Its effect on the mass differed by under 4% of the mass for nine in ten.", "r²SCAN, a meta-GGA": {"k_mesh": "3×3×3, through Γ", "spin": "It was run without spin.", "outcome": "Each dopant gives 1 free electron to the host's conduction band, or 5.9×10²⁰ cm⁻³.", "undoped_gap_eV": 1.232, "gap_change_eV": 0.15, "conduction_edge": {"shift_eV": 0.154, "weight_kept_percent": 84, "on_the_dopant_percent": 4.3, "split_between": [{"shift_eV": -0.988, "weight_percent": 14}, {"shift_eV": 0.154, "weight_percent": 84}]}, "valence_edge": {"shift_eV": 0.004, "weight_kept_percent": 91, "on_the_dopant_percent": 0.1}, "free_electrons": {"with_the_dopant": {"fermi_level_above_the_conduction_edge_eV": 0.752, "fermi_level_above_the_valence_edge_eV": 2.134, "absorption_edge's_rise_eV": 0.989, "optical_mass_in_electron_masses": 0.419, "unscreened_plasma_energy_eV": 1.39}, "undoped_in_a_uniform_background": {"gap_change_eV": -0.012, "fermi_level_above_the_conduction_edge_eV": 0.872, "absorption_edge's_rise_eV": 0.946, "optical_mass_in_electron_masses": 0.395, "unscreened_plasma_energy_eV": 1.43}, "undoped_with_rigid_bands": {"fermi_level_above_the_conduction_edge_eV": 0.869, "absorption_edge's_rise_eV": 0.955, "optical_mass_in_electron_masses": 0.395, "optical_mass_by_axis": {"across c": 0.401, "along c": 0.384}, "unscreened_plasma_energy_eV": 1.43, "states_at_the_fermi_level_per_eV_cm3": 1.4e+21}, "rigid_bands'_change_with_spin_orbit_coupling": {"fermi_level's_depth_eV": 0.0, "optical_mass_percent": 0}}, "band_at_the_fermi_surface": {"slope_over_the_undoped_band's": 0.94, "with_only_the_seven_nearest_put_down_to_the_array": 0.94, "with_the_array's_own_slowing": 0.92, "weight_kept_percent": 93, "on_the_dopant_percent": 1.4, "mostly_in_its_shell": "p", "on_the_replaced_atom_when_undoped_percent": 0.6}, "scattering_potential_for_electrons_eV_ang3": 150.0, "impurity_bands_in_the_gap": [{"mean_eV": 0.34, "range_eV": [0.24, 0.36], "filled_percent": 100, "on_the_dopant_percent": 12, "on_its_neighbours_percent": 61, "can_hold_electrons": 2}], "energies_looked_at_eV": [-1.2, 4.9]}, "TASK, a meta-GGA made for band gaps": {"k_mesh": "3×3×3, through Γ", "spin": "It was run without spin.", "outcome": "Each dopant gives 1 free electron to the host's conduction band, or 5.9×10²⁰ cm⁻³.", "undoped_gap_eV": 2.066, "gap_change_eV": 0.078, "conduction_edge": {"shift_eV": 0.087, "weight_kept_percent": 91, "on_the_dopant_percent": 2.3}, "valence_edge": {"shift_eV": 0.009, "weight_kept_percent": 90, "on_the_dopant_percent": 0.1}, "free_electrons": {"with_the_dopant": {"fermi_level_above_the_conduction_edge_eV": 0.716, "fermi_level_above_the_valence_edge_eV": 2.861, "absorption_edge's_rise_eV": 0.883, "optical_mass_in_electron_masses": 0.419, "unscreened_plasma_energy_eV": 1.39}, "undoped_in_a_uniform_background": {"gap_change_eV": -0.029, "fermi_level_above_the_conduction_edge_eV": 0.793, "absorption_edge's_rise_eV": 0.852, "optical_mass_in_electron_masses": 0.397, "unscreened_plasma_energy_eV": 1.43}, "undoped_with_rigid_bands": {"fermi_level_above_the_conduction_edge_eV": 0.789, "absorption_edge's_rise_eV": 0.877, "optical_mass_in_electron_masses": 0.398, "optical_mass_by_axis": {"across c": 0.404, "along c": 0.386}, "unscreened_plasma_energy_eV": 1.43, "states_at_the_fermi_level_per_eV_cm3": 1.4e+21}}, "band_at_the_fermi_surface": {"slope_over_the_undoped_band's": 0.95, "with_only_the_seven_nearest_put_down_to_the_array": 0.94, "with_the_array's_own_slowing": 0.93, "weight_kept_percent": 94, "on_the_dopant_percent": 1.2, "mostly_in_its_shell": "p", "on_the_replaced_atom_when_undoped_percent": 0.7}, "scattering_potential_for_electrons_eV_ang3": 140.0, "impurity_bands_in_the_gap": [{"mean_eV": 0.36, "range_eV": [0.3, 0.38], "filled_percent": 100, "on_the_dopant_percent": 12, "on_its_neighbours_percent": 63, "can_hold_electrons": 2}], "energies_looked_at_eV": [-1.2, 5.6]}, "LAK, a meta-GGA made for gaps and bonding": {"k_mesh": "3×3×3, through Γ", "spin": "It was run without spin.", "outcome": "Each dopant gives 1 free electron to the host's conduction band, or 5.9×10²⁰ cm⁻³.", "undoped_gap_eV": 1.463, "gap_change_eV": 0.138, "conduction_edge": {"shift_eV": 0.144, "weight_kept_percent": 86, "on_the_dopant_percent": 3.7, "split_between": [{"shift_eV": -1.163, "weight_percent": 11}, {"shift_eV": 0.144, "weight_percent": 86}]}, "valence_edge": {"shift_eV": 0.006, "weight_kept_percent": 90, "on_the_dopant_percent": 0.1}, "free_electrons": {"with_the_dopant": {"fermi_level_above_the_conduction_edge_eV": 0.732, "fermi_level_above_the_valence_edge_eV": 2.333, "absorption_edge's_rise_eV": 0.956, "optical_mass_in_electron_masses": 0.422, "unscreened_plasma_energy_eV": 1.39}, "undoped_in_a_uniform_background": {"gap_change_eV": -0.004, "fermi_level_above_the_conduction_edge_eV": 0.836, "absorption_edge's_rise_eV": 0.918, "optical_mass_in_electron_masses": 0.398, "unscreened_plasma_energy_eV": 1.43}, "undoped_with_rigid_bands": {"fermi_level_above_the_conduction_edge_eV": 0.835, "absorption_edge's_rise_eV": 0.921, "optical_mass_in_electron_masses": 0.398, "optical_mass_by_axis": {"across c": 0.403, "along c": 0.388}, "unscreened_plasma_energy_eV": 1.43, "states_at_the_fermi_level_per_eV_cm3": 1.4e+21}}, "band_at_the_fermi_surface": {"slope_over_the_undoped_band's": 0.94, "with_only_the_seven_nearest_put_down_to_the_array": 0.94, "with_the_array's_own_slowing": 0.92, "weight_kept_percent": 93, "on_the_dopant_percent": 1.4, "mostly_in_its_shell": "p", "on_the_replaced_atom_when_undoped_percent": 0.7}, "scattering_potential_for_electrons_eV_ang3": 150.0, "impurity_bands_in_the_gap": [{"mean_eV": 0.38, "range_eV": [0.29, 0.4], "filled_percent": 100, "on_the_dopant_percent": 13, "on_its_neighbours_percent": 62, "can_hold_electrons": 2}], "energies_looked_at_eV": [-1.2, 5.1]}, "no_result": {"HSE06": "It wasn't run in this cell."}, "agreement": "The methods agree on the number of free carriers. At the undoped lattice the gap widens in r²SCAN, TASK and LAK. Against the rigid bands', the optical mass changes by no more than 8% in r²SCAN, TASK and LAK."}, "run_times": ["PBEsol relaxation of a doped cell in VASP, 12 runs (32 to 72 atoms): 170 to 1,155 s each on 8 vCPUs (AMD EPYC).", "r²SCAN relaxation of a doped cell in VASP, 9 runs (32 to 144 atoms): 1,256 to 10,321 s each on 32 vCPUs (AMD EPYC, Intel Xeon).", "r²SCAN relaxation of a doped cell in VASP, 6 runs (32 atoms): 607 to 2,856 s each on 16 vCPUs (AMD EPYC).", "r²SCAN bands of the doped cell in VASP (144 atoms): 3,037 s on 32 vCPUs (AMD EPYC).", "r²SCAN bands of the undoped cell in VASP (144 atoms): 1,694 s on 32 vCPUs (AMD EPYC).", "r²SCAN bands of the undoped cell with carriers in a uniform background in VASP (144 atoms): 1,873 s on 32 vCPUs (Intel Xeon).", "TASK bands of the doped cell in VASP (144 atoms): 3,745 s on 32 vCPUs (Intel Xeon).", "TASK bands of the undoped cell in VASP (144 atoms): 2,910 s on 32 vCPUs (Intel Xeon).", "TASK bands of the undoped cell with carriers in a uniform background in VASP (144 atoms): 2,340 s on 32 vCPUs (AMD EPYC).", "LAK bands of the doped cell in VASP (144 atoms): 2,985 s on 32 vCPUs (AMD EPYC).", "LAK bands of the undoped cell in VASP (144 atoms): 3,335 s on 32 vCPUs (AMD EPYC).", "LAK bands of the undoped cell with carriers in a uniform background in VASP (144 atoms): 2,055 s on 32 vCPUs (AMD EPYC).", "r²SCAN stress of the doped cell in VASP (144 atoms): 8,121 s on 32 vCPUs (Intel Xeon).", "r²SCAN stress of the undoped cell in VASP (144 atoms): 1,878 s on 32 vCPUs (Intel Xeon)."]}